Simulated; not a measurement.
{"formula": "Cs2NpO2(SO4)2", "space_group": "P2_1/c", "property": "effective masses", "method": {"name": "r²SCAN without spin–orbit coupling or phonons, as the bare bands' conductivity masses, averaged over each edge's carriers at 300 K", "program": "The DFT code and BoltzTraP2 26.3.1"}, "notes": ["A carrier's mass is the harmonic mean over directions.", "The distance to the next band is the least at one k-point, among the states within 0.1 eV of the edge.", "A density-of-states mass is that of one band with both spins which would hold as many carriers.", "The moments are held in their order, which a real crystal may have lost at 300 K. Another order, even of nearly the same energy, can halve or double a heavy mass.", "Values are capped at 50 mₑ. A heavier mass is only rough, and the interpolation's noise can make it far too light.", "In reality an actinide's 5f bands are much changed by spin–orbit coupling and by correlation, which are left out, so the figures for any edge that is made of them are only a rough guide.", "Coordinates of k are in the reciprocal axes of the conventional cell.", "The remaining notes are on the crystal's structure and ground state.", "A partly filled 5f shell has several states in r²SCAN, and a calculation can end in one that is up to 0.1 eV per atom above the lowest, with another gap and another ranking of the magnetic orders.", "The ground state's moments on neptunium are the spins alone, without the orbital moments that spin–orbit coupling brings. The real moments on neptunium, and their order, may be quite different, or they may vanish.", "r²SCAN puts the filled 5f levels of neptunium too high and the empty ones too low, so the real gap may be much wider than r²SCAN's, as it was by 1.5 to 2 eV in our tests of three dioxides.", "With spin–orbit coupling a gap in r²SCAN is usually too narrow, so it needn't be nearer the real one than the gap without.", "r²SCAN can choose the wrong magnetic order, or give one to a crystal that really has none."], "caution": "Some of these results are doubtful; see the notes after them.", "structure": {"cell": {"a": 10.812, "b": 9.035, "c": 13.049, "beta": 121.09}, "sites": [["Cs", "4e", 0.2117, 0.0993, 0.4305], ["Cs", "4e", 0.2707, 0.5761, 0.301], ["Np", "4e", 0.281, 0.0087, 0.1404], ["S", "4e", 0.0236, 0.7449, 0.4386], ["S", "4e", 0.485, 0.6867, 0.1401], ["O", "4e", 0.0201, 0.2021, 0.6807], ["O", "4e", 0.0938, 0.6436, 0.0316], ["O", "4e", 0.1058, 0.1876, 0.0581], ["O", "4e", 0.123, 0.6134, 0.4665], ["O", "4e", 0.2021, 0.5679, 0.7174], ["O", "4e", 0.3591, 0.0844, 0.0614], ["O", "4e", 0.3586, 0.2241, 0.2822], ["O", "4e", 0.4004, 0.7131, 0.6726], ["O", "4e", 0.4347, 0.6967, 0.0138], ["O", "4e", 0.4725, 0.5338, 0.1772]], "relaxed_in": "r²SCAN", "starting_structure": "a calculated one from the Materials Project"}, "values": {"electron_mass_mₑ": "over 50", "electron_masses_by_direction_mₑ": {"at 5° from the normal to the bc plane": "over 50", "along b": "over 50", "at 5° from c": "over 50"}, "electron_density_of_states_mass_mₑ": 18, "effective_density_of_conduction_states_at_300_K_per_cm3": 2e+21, "conduction_bottom_at": "Γ", "distance_to_the_next_conduction_band_of_its_spin_eV": 0.0, "distance_to_the_conduction_bottom_of_the_other_spin_eV": 0.3, "hole_mass_mₑ": "over 50", "hole_masses_by_direction_mₑ": {"along b": 44, "across that direction": "over 50"}, "hole_density_of_states_mass_mₑ": 17, "effective_density_of_valence_states_at_300_K_per_cm3": 1.8e+21, "valence_top_at": "Γ", "distance_to_the_next_valence_band_of_its_spin_eV": 0.0, "distance_to_the_valence_top_of_the_other_spin_eV": 0.62}, "ground_state": {"method": "r²SCAN", "program": "dft", "energy_above_hull_meV_per_atom": 0, "magnetic_order": "ferromagnetic", "kind_of_order_is_decided_in_this_method": false}, "notes_on_the_results": {"notes": ["Electrons, whose edge lies at Γ: 200 mₑ at 5° from the normal to the bc plane, 620 along b and over 8600 at 5° from c, with a harmonic mean of 440. Their density-of-states mass, that of one band with both spins which would hold as many carriers as all their valleys do, is 18.2 mₑ. At the edge's own wavevector, the next band of its spin lies 0.01 eV higher. Among the states within 0.1 eV of the edge, that vertical distance falls to zero. The other spin's edge lies about 0.30 eV higher.", "Holes, whose edge lies at Γ: 44.1 mₑ along b and over 7500 across that direction, with a harmonic mean of 130. Their density-of-states mass, that of one band with both spins which would hold as many carriers as all their valleys do, is 17.1 mₑ. Two bands of one spin meet at the edge, to within 5 meV. The other spin's edge lies about 0.62 eV lower.", "HSE06 puts the conduction bottom at zone-boundary point k = (0.5, 0.5, 0), so the electrons' masses may differ from these.", "HSE06 puts the valence top at zone-boundary point k = (0.5, 0.5, 0), so the holes' masses may differ from these.", "The gap of these bands, 1.29 eV, is well under HSE06's, 3.45, so their edges may be other states than the real ones, or have other shapes.", "The interpolation failed our checks on a uniform k-mesh of 60 points, so these masses are from one of 392, with any finer points near the band edges.", "The remaining notes are on the crystal's structure and ground state.", "The magnetic order is undecided, since the lowest states are too close to rank with confidence.", "The ground state's band edges weren't searched for again with spin–orbit coupling, so its gap with that may be too wide."], "on_the_method": {"known_error": "We have no test on magnets or on bands as narrow as its electrons' and holes', whose masses depend strongly on the functional, and whose real carriers often hop as small polarons."}}, "run_times": {"this_property": ["r²SCAN single point with band energies, 21 runs (60 atoms, 36 k-points, spin-polarised): from 2.3 min (bands at 2 k-points) to 15 min (bands at 160 k-points) on 16 vCPUs (AMD EPYC), summing to 3.0 h.", "BoltzTraP2, band interpolation and Boltzmann transport, 3 runs (60 atoms, 20 bands): from 3 s (22 irreducible k-points) to 4 s (269 irreducible k-points) on 4 vCPUs, summing to 10 s.", "Together these used 48 vCPU-hours."]}}